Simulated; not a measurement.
{"series": "Capture at the levels of Al_Zn–v_Zn in crystalline InGaZnO₄, with Ga and Zn ordered in rows", "what_changes": "the charge", "about": "These values are gathered from the members' own records, and the series may have further members that aren't given here. A pair of members is compared in the methods that have both. The methods disagree on it if two put it in opposite orders, each by more than any stated margin, and it's otherwise too close to tell if one is within that margin. Signs are counted likewise. A percentage is null where the mean size is within the margin. Agreement between methods doesn't show that they're right.", "quantities": [{"quantity": "the level above the valence band, in eV", "methods_and_checks": ["DFT, in supercells of 120 to 224 sites, with the screened hybrid HSE06, r²SCAN with 1/ε∞ of exact exchange (DD-r²SCAN), the middle-range hybrid HISS and plain r²SCAN. Each has its own band edges and its own curves, along the line between the two charges' minima. A small v is a vacancy. HSE06's levels passed their lab check, missing 55 measured ones, mostly in Si, Ge and GaN, by 0.13 eV on average (10% of the gap), while HISS's and r²SCAN's failed it. HSE06's differences within a host missed by 0.14 eV, nearly their own mean size, its only three in oxides were about 0.4 eV too shallow, and no gate oxide or silicon nitride was checked."], "members": [{"member": "(+2/+1)", "note": "+1 is never the stable charge.", "HSE06": 1.04, "DD-r²SCAN": 1.61, "HISS": 1.57, "r²SCAN": 0.07}, {"member": "(0/-1)", "note": "0 is never the stable charge. Its own record has further notes.", "HSE06": 0.84, "DD-r²SCAN": 1.51, "HISS": 1.4, "r²SCAN": 0.12}], "agreement": {"margin": 0.03, "all methods": {"on_each_member's_sign": {"disagree": 0}, "on_each_pair's_order": {"agree": 0}}, "DD-r²SCAN against HSE06": {"on_each_member's_sign": {"disagree": 0}, "on_each_pair's_order": {"disagree": 0}, "mean_difference": 0.62, "mean_absolute_difference_as_percent_of_the_mean_size": 66.0, "mean_absolute_difference_in_changes_between_members_as_percent_of_their_mean_size": 50.0}, "HISS against HSE06": {"on_each_member's_sign": {"disagree": 0}, "on_each_pair's_order": {"disagree": 0}, "mean_difference": 0.545, "mean_absolute_difference_as_percent_of_the_mean_size": 58.0, "mean_absolute_difference_in_changes_between_members_as_percent_of_their_mean_size": 15.0}, "r²SCAN against HSE06": {"on_each_member's_sign": {"disagree": 0}, "on_each_pair's_order": {"agree": 0}, "mean_difference": -0.845, "mean_absolute_difference_as_percent_of_the_mean_size": 89.9, "mean_absolute_difference_in_changes_between_members_as_percent_of_their_mean_size": 125.0}}}, {"quantity": "the mean of the two charges' relaxation energies, in eV", "methods_and_checks": ["DFT, in supercells of 120 to 224 sites, with the screened hybrid HSE06, r²SCAN with 1/ε∞ of exact exchange (DD-r²SCAN), the middle-range hybrid HISS and plain r²SCAN. Each has its own band edges and its own curves, along the line between the two charges' minima. A small v is a vacancy. These missed their lab check: 20 in HSE06, mostly in GaN, were too large by 0.17 eV on average (53% of their mean), as an offset and not a factor, though changes within a host were good to 28%."], "members": [{"member": "(+2/+1)", "note": "+1 is never the stable charge. r²SCAN's rests on an extended curve.", "HSE06": 1.44, "DD-r²SCAN": 1.55, "HISS": 1.64, "r²SCAN": 1.16}, {"member": "(0/-1)", "note": "0 is never the stable charge. Its own record has further notes. r²SCAN's rests on an extended curve.", "HSE06": 1.12, "DD-r²SCAN": 1.32, "HISS": 1.42, "r²SCAN": 0.38}], "agreement": {"margin": 0.03, "all methods": {"on_each_member's_sign": {"disagree": 0}, "on_each_pair's_order": {"disagree": 0}}, "DD-r²SCAN against HSE06": {"on_each_member's_sign": {"disagree": 0}, "on_each_pair's_order": {"disagree": 0}, "mean_difference": 0.155, "mean_absolute_difference_as_percent_of_the_mean_size": 12.1, "mean_absolute_difference_in_changes_between_members_as_percent_of_their_mean_size": 28.1}, "HISS against HSE06": {"on_each_member's_sign": {"disagree": 0}, "on_each_pair's_order": {"disagree": 0}, "mean_difference": 0.25, "mean_absolute_difference_as_percent_of_the_mean_size": 19.5, "mean_absolute_difference_in_changes_between_members_as_percent_of_their_mean_size": 31.2}, "r²SCAN against HSE06": {"on_each_member's_sign": {"disagree": 0}, "on_each_pair's_order": {"disagree": 0}, "mean_difference": -0.51, "mean_absolute_difference_as_percent_of_the_mean_size": 39.8, "mean_absolute_difference_in_changes_between_members_as_percent_of_their_mean_size": 143.8}}}, {"quantity": "the classical barrier to capturing an electron, in eV, where the level is in the gap and the curves give one under 2.5", "methods_and_checks": ["DFT, in supercells of 120 to 224 sites, with the screened hybrid HSE06, r²SCAN with 1/ε∞ of exact exchange (DD-r²SCAN), the middle-range hybrid HISS and plain r²SCAN. Each has its own band edges and its own curves, along the line between the two charges' minima. A small v is a vacancy. These missed their lab check: half of 16 in HSE06 were 0.12 to 2.3 eV where the measured activation energy is under 0.09, so a high one doesn't show that the real capture is slow."], "members": [{"member": "(+2/+1)", "note": "+1 is never the stable charge. r²SCAN's rests on an extended curve.", "HSE06": 0.03, "HISS": 0.09, "r²SCAN": 0.03}, {"member": "(0/-1)", "note": "0 is never the stable charge. Its own record has further notes."}]}, {"quantity": "the classical barrier to capturing a hole, in eV, where the level is in the gap and the curves give one under 2.5", "methods_and_checks": ["DFT, in supercells of 120 to 224 sites, with the screened hybrid HSE06, r²SCAN with 1/ε∞ of exact exchange (DD-r²SCAN), the middle-range hybrid HISS and plain r²SCAN. Each has its own band edges and its own curves, along the line between the two charges' minima. A small v is a vacancy. These missed their lab check: half of 16 in HSE06 were 0.12 to 2.3 eV where the measured activation energy is under 0.09, so a high one doesn't show that the real capture is slow."], "members": [{"member": "(+2/+1)", "note": "+1 is never the stable charge. DD-r²SCAN's and r²SCAN's rest on an extended curve.", "HSE06": 0.02, "DD-r²SCAN": 0.01, "HISS": 0.0}, {"member": "(0/-1)", "note": "0 is never the stable charge. Its own record has further notes. HSE06's, DD-r²SCAN's, HISS's and r²SCAN's rest on an extended curve.", "HSE06": 0.01, "DD-r²SCAN": 0.02, "HISS": 0.0, "r²SCAN": 0.04}]}]}